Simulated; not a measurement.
{"formula": "CaICl2", "space_group": "P-1", "property": "band gap", "method": {"name": "HSE06, without phonons or spin–orbit coupling, but for the values that name the coupling", "program": "dft", "known_error": "In our tests on 150 semiconductors to which it gave 1 to 4 eV, HSE06 missed the measured gap by 0.3 eV on average, and was up to about 1 eV too narrow in ionic ones."}, "notes": ["The change that spin–orbit coupling makes to the gap is from HSE06 made self-consistent with it.", "In our tests on 16 gaps under 4 eV, HSE06 with the coupling was 0.2 eV narrower than measured on average, and it can be 1 eV narrower in an ionic crystal.", "Coordinates of k are in the reciprocal axes of the conventional cell."], "caution": "The crystal's structure or ground state is in some doubt; see the notes after the results.", "values": {"band_gap_eV": 2.03, "gap_type": "direct", "valence_top_at": "zone-boundary point k = (0, 0.5, 0)", "conduction_bottom_at": "zone-boundary point k = (0, 0.5, 0)", "least_direct_gap_eV": 2.03, "band_gap_with_spin_orbit_eV": 1.9, "least_direct_gap_with_spin_orbit_eV": 1.9}, "structure": {"cell": {"a": 4.137, "b": 6.96, "c": 9.639, "alpha": 82.93, "beta": 84.15, "gamma": 90.2}, "sites": [["Ca", "2i", 0.2494, 0.2515, -0.0068], ["I", "2i", 0.1052, 0.824, 0.4776], ["Cl", "2i", 0.2163, 0.5526, 0.151], ["Cl", "2i", 0.2875, 0.9317, 0.8571]], "relaxed_in": "r²SCAN+rVV10", "starting_structure": "a calculated one from the Alexandria database"}, "ground_state": {"method": "r²SCAN+rVV10", "program": "dft", "energy_above_hull_meV_per_atom": 85, "band_gap_eV": 1.24, "band_gap_with_spin_orbit_eV": 1.13, "magnetic_order": "none"}, "notes_on_the_results": {"notes": ["The valence bands are as high at the zone-boundary point k = (0, 0.5, 0.5), to within 0.01 eV.", "The remaining notes are on the crystal's structure and ground state.", "Started from a learned potential's guess instead, DFT relaxes the crystal into another form, with space group P-1 and 32.74 Å³ per atom, which is 6 meV per atom lower, and which the energy above the hull doesn't count."]}, "run_times": {"this_property": ["HSE06 single point with band energies (8 atoms, 64 k-points, bands at 2 k-points): 22 s on 32 vCPUs (Intel Xeon).", "HSE06 single point with band energies (8 atoms, 16 k-points, bands at 1 k-point): 5 s on 16 vCPUs (AMD EPYC).", "HSE06+SOC single point with band energies (8 atoms, 16 k-points, bands at 1 k-point): 65 s on 16 vCPUs (Intel Xeon).", "Together these used 30 vCPU-minutes."]}}